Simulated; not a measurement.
{"formula": "CoTeI", "space_group": "Pmmn", "property": "plasma frequency and Fermi velocity", "method": {"name": "r²SCAN+rVV10", "program": "The DFT code and BoltzTraP2 26.3.1", "known_error": "In our tests on 28 metals, its plasma frequencies missed the measured ones by 13% in the median and were mostly too high, most of all in the magnets Fe and FeSn, at 1.7 and 2.6 times the measured."}, "notes": ["BoltzTraP2 interpolated the bands from 1314 irreducible k-points. The sums over the Fermi surface are at 300 K, without spin–orbit coupling, averaged over magnetic domains. The plasma frequency is Drude's, unscreened. All electrons are taken to have one mean free path λ, which isn't calculated. Correlations that make electrons heavier are left out.", "These are the figures of the magnetic order that is given, and can change much with that order.", "The remaining notes are on the crystal's structure and ground state.", "Without a U, r²SCAN+rVV10 can turn an insulating oxide or halide with moments into a metal.", "r²SCAN+rVV10 can give a metal moments that are too large, or that the real one lacks, and can choose the wrong order."], "caution": "Some of these results are doubtful; see the notes after them.", "structure": {"origin_choice": 2, "cell": {"a": 3.763, "b": 5.117, "c": 8.176}, "sites": [["Co", "2a", 0.25, 0.25, 0.1377], ["Te", "2b", 0.25, 0.75, 0.0696], ["I", "2b", 0.25, 0.75, 0.6456]], "relaxed_in": "r²SCAN+rVV10", "starting_structure": "a calculated one, made by putting other elements into a structure from the Materials Project or the Crystallography Open Database and relaxing it with the learned potential PET-OMat"}, "values": {"plasma_frequency_eV": 0.91, "rms_fermi_velocity_1e5_m_per_s": 1.8, "resistivity_times_mean_free_path_1e-16_ohm_m2": 120, "lowest_plasma_frequency_eV": 0.75, "highest_plasma_frequency_eV": 1.11, "resistivity_times_mean_free_path_along_best_axis_1e-16_ohm_m2": 84.7, "resistivity_times_mean_free_path_along_worst_axis_1e-16_ohm_m2": 166}, "ground_state": {"method": "r²SCAN+rVV10", "program": "dft", "energy_above_hull_meV_per_atom": 81, "magnetic_order": "antiferromagnetic", "kind_of_order_is_decided_in_this_method": false}, "notes_on_the_results": {"notes": ["The plasma frequency is 1.11 eV along b, 0.85 along a and 0.75 along c, with a root mean square of 0.91. On their own k-mesh, these sums have 0.26 states per eV and atom at the Fermi level.", "The resistivity times λ is 84.7 × 10⁻¹⁶ Ω m² along b, 139 along a and 166 along c, with a harmonic mean of 120.", "In this method it has few carriers, whose number rests on a slight overlap of the bands, so these figures are only rough.", "The remaining notes are on the crystal's structure and ground state.", "The magnetic order is undecided, since the lowest states are too close to rank with confidence.", "In its magnetic order, a distortion shifts atoms by up to 0.01 Å, which is averaged out in the structure that is given."]}, "run_times": {"this_property": ["r²SCAN+rVV10 single point with band energies, 9 runs (12 atoms, 280 k-points, spin-polarised): from 51 s (bands at 70 k-points) to 2.6 min (bands at 320 k-points) on 16 vCPUs (Intel Xeon), summing to 15 min.", "BoltzTraP2, band interpolation and Boltzmann transport, 4 runs (12 atoms, 16 bands): from 4 s (70 irreducible k-points) to 10 s (1,314 irreducible k-points) on 4 vCPUs (Intel Xeon), summing to 22 s.", "Together these used 4.1 vCPU-hours."]}}